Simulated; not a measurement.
{"formula": "K2LiInP2", "space_group": "Cmce", "property": "relaxed structure and formation energy", "method": {"name": "r²SCAN", "program": "dft", "known_error": "On compounds other than oxides and halides in our tests, it missed measured formation enthalpies by 0.06 eV per atom and volumes by 1.6% on average. Its competing phases and elements may have used any of our builds. Put on one zero, their energies agreed within 0.13 meV per atom in nine of ten, but about one magnetic run in fifty ended in another state."}, "notes": ["A learned potential took the relaxation's first steps, and DFT finished it. No distortion of lower symmetry was looked for, except any that an order of spins or orbitals brings, so the crystal may be unstable against one.", "The hull is built from a list of measured and predicted phases of these elements, in the same method. Most of those were relaxed by a learned potential and then loosely by DFT, which in a few left the potential's cell as it was.", "A label such as K1 counts that element's sites, in the structure's order.", "The gap in r²SCAN is typically 20 to 30% too narrow, by our tests."], "caution": "Some of these results are doubtful; see the notes after them.", "structure": {"cell": {"a": 12.56, "b": 15.244, "c": 6.24}, "sites": [["K", "8e", 0.25, 0.1779, 0.25], ["K", "8f", 0, 0.1744, 0.723], ["Li", "8d", 0.3812, 0, 0], ["In", "8d", 0.1325, 0, 0], ["P", "8e", 0.25, 0.4019, 0.25], ["P", "8f", 0, 0.0953, 0.228]], "relaxed_in": "r²SCAN", "before_relaxation": {"source": "a guess, made by putting other elements into another crystal's structure, and relaxing or resizing it with learned potentials", "space_group": "Cmce", "cell": {"a": 12.549, "b": 15.24, "c": 6.225}, "sites": [["K", "8e", 0.25, 0.178, 0.25], ["K", "8f", 0, 0.1739, 0.7209], ["Li", "8d", 0.3813, 0, 0], ["In", "8d", 0.1328, 0, 0], ["P", "8e", 0.25, 0.4018, 0.25], ["P", "8f", 0, 0.0954, 0.2266]]}}, "values": {"formation_energy_eV_per_atom": -0.667, "energy_above_hull_meV_per_atom": 0, "cohesive_energy_eV_per_atom": 2.74, "band_gap_eV": 1.6, "gap_is_direct": false, "least_direct_gap_eV": 1.64, "density_g_per_cm3": 2.91, "volume_Å3_per_atom": 24.89, "magnetic_order": "none", "dimensions_of_bonding": 3, "is_polar": false, "nearest_neighbours_Å": {"In–P": 2.62, "Li–P": 2.69, "K–P": 3.32}, "neighbours": {"K1": "5 P (2 at 3.35, 2 at 3.39 and 1 at 3.41 Å) [KP₅ square pyramid]", "K2": "5 P at 3.32 to 3.51 Å and 2 Li at 3.35 Å [1 more P at 4.12 Å]", "Li": "4 P (2 at 2.69 and 2 at 2.72 Å), 1 Li at 2.98 Å and 3 In at 3.12 Å [LiP₄ tetrahedron, angles 105 to 114°]", "In": "4 P (2 at 2.62 and 2 at 2.63 Å) and 3 Li at 3.12 Å [InP₄ tetrahedron, angles 101 to 111°]", "P1": "2 In at 2.62 Å, 2 Li at 2.72 Å and 5 K (4 at 3.35 and 1 at 3.41 Å)", "P2": "2 In at 2.63 Å, 2 Li at 2.69 Å and 5 K at 3.32 to 3.51 Å"}, "shortest_distances_of_other_pairs_Å": {"In–In": 3.33, "K–In": 3.46, "K–K": 3.82}, "lowest_mixture_of_other_formulas": [{"formula": "K3InP2", "space_group": "Ibam", "share_of_atoms": 0.417, "formation_energy_eV_per_atom": -0.535, "structure_is_from": "the Materials Project"}, {"formula": "KInP", "space_group": "C2/m", "share_of_atoms": 0.292, "formation_energy_eV_per_atom": -0.532, "structure_is_from": "Alexandria"}, {"formula": "Li3P", "space_group": "P6_3/mmc", "share_of_atoms": 0.222, "formation_energy_eV_per_atom": -0.799, "structure_is_from": "the Materials Project"}, {"formula": "K2P3", "space_group": "Fddd", "share_of_atoms": 0.069, "formation_energy_eV_per_atom": -0.568, "structure_is_from": "the Materials Project"}], "energy_above_that_mixture_meV_per_atom": -72}, "notes_on_the_results": {"notes": ["Through its 4 P, Li shares edges with 1 Li and 3 In, and corners with 2 Li (Li–P–Li 113°) and 2 In. Through its 4 P, In shares edges with 3 Li and 1 In, and corners with 2 Li and 2 In (In–P–In 110°). That count leaves out K.", "The formation energy is relative to bcc K, bcc Li, tetragonal In and black P (measured enthalpies usually start from red P or else from white P, which lies higher).", "Learned potentials relaxed some other structures of this formula and put them higher, and DFT didn't calculate them, so one may still be lower. The nearest is in space group Ibam, and is estimated to lie about 20 meV per atom higher.", "The relaxed crystal is itself among the listed phases, one built by analogy with a form of K₂LiInAs₂.", "No moments survive from a start with parallel spins.", "The band gap is indirect, from the zone-boundary point k = (0, 1, 0) to Γ. The least direct gap lies at Γ. Here k is in the reciprocal axes of the conventional cell."]}, "run_times": {"relaxation_and_ground_state": ["The learned potential PET-MAD, first guess at the structure, which DFT may not use (24 atoms): 8 s on 4 vCPUs (Intel Xeon).", "r²SCAN single point (24 atoms, 16 k-points, spin-polarised): 79 s on 4 vCPUs (Intel Xeon).", "r²SCAN single point (24 atoms, 72 k-points): 17 s on 16 vCPUs (Intel Xeon).", "r²SCAN relaxation (24 atoms, 16 k-points, 4 steps): 7 s on 16 vCPUs (Intel Xeon).", "r²SCAN single point with band energies (24 atoms, 16 k-points, bands at 49 k-points): 22 s on 16 vCPUs (Intel Xeon).", "r²SCAN single point with band energies (24 atoms, 16 k-points, bands at 8 k-points): 51 s on 4 vCPUs (Intel Xeon).", "Together these used 21 vCPU-minutes."]}}